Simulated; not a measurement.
{"formula": "Sc2Pd6Ga", "space_group": "R-3m", "property": "relaxed structure and formation energy", "method": {"name": "r²SCAN", "program": "dft", "known_error": "On alloys and other crystals with few anions or none in our tests, it missed measured formation enthalpies by 0.05 eV per atom and volumes by 1.5% on average. Its competing phases and elements may have used any of our builds. Put on one zero, their energies agreed within 0.13 meV per atom in nine of ten, but about one magnetic run in fifty ended in another state."}, "notes": ["The hull is built from a list of measured and predicted phases of these elements, in the same method. Most of those were relaxed by a learned potential and then loosely by DFT, which in a few left the potential's cell as it was.", "In our tests the cohesive energies of 22 transition metals missed by 0.4 eV per atom on average, and a compound carries its elements' errors in proportion.", "The states at the Fermi level are averaged over about 0.1 eV.", "The formation energy is relative to hcp Sc (ferromagnetic in r²SCAN, unlike the real metal; the moments lower that metal by about 40 meV per Sc atom), fcc Pd (ferromagnetic in r²SCAN, unlike the real metal; the moments lower that metal by about 10 meV per Pd atom) and α-Ga.", "Our list of phases has no other structure of this formula, so none was compared."], "values": {"formation_energy_eV_per_atom": -0.724, "energy_above_hull_meV_per_atom": 134, "cohesive_energy_eV_per_atom": 4.67, "band_gap_eV": 0.0, "states_at_fermi_level_per_eV_per_atom": 0.31, "unenhanced_sommerfeld_coefficient_mJ_per_K2_per_mol_of_atoms": 0.74, "density_g_per_cm3": 8.76, "volume_Å3_per_atom": 16.81, "magnetic_order": "none", "dimensions_of_bonding": 3, "is_polar": false, "nearest_neighbours_Å": {"Pd–Ga": 2.39, "Sc–Pd": 2.87}, "neighbours": {"Sc": "12 Pd (6 at 2.87, 3 at 3.13 and 3 at 3.42 Å) and 3 Ga at 3.34 Å", "Pd": "1 Ga at 2.39 Å, 6 Pd (2 at 2.70, 2 at 2.72 and 2 at 2.83 Å) and 4 Sc (2 at 2.87, 1 at 3.13 and 1 at 3.42 Å)", "Ga": "6 Pd at 2.39 Å"}, "shortest_distances_of_other_pairs_Å": {"Sc–Sc": 3.74}, "lowest_mixture_of_other_formulas": [{"formula": "Sc2Pd5Ga", "space_group": "Pbam", "share_of_atoms": 0.444, "formation_energy_eV_per_atom": -0.89, "structure_is_from": "Alexandria"}, {"formula": "ScPd3", "space_group": "Pm-3m", "share_of_atoms": 0.333, "formation_energy_eV_per_atom": -0.867, "structure_is_from": "the Materials Project"}, {"formula": "ScPd5Ga2", "space_group": "I4/mmm", "share_of_atoms": 0.222, "formation_energy_eV_per_atom": -0.779, "structure_is_by_analogy": true}], "energy_above_that_mixture_meV_per_atom": 134}, "structure": {"cell": {"a": 5.528, "c": 17.157}, "sites": [["Sc", "6c", 0, 0, 0.2767], ["Pd", "18h", 0.1627, 0.8373, 0.5649], ["Ga", "3a", 0, 0, 0]], "relaxed_in": "r²SCAN", "before_relaxation": {"source": "a guess, made by putting other elements into a known structure and scaling its cell", "space_group": "R-3m", "cell": {"a": 5.629, "c": 16.376}, "sites": [["Sc", "6c", 0, 0, 0.2642], ["Pd", "18h", 0.1608, 0.8392, 0.5651], ["Ga", "3a", 0, 0, 0]]}}, "notes_on_the_results": {"notes": ["DFT reaches this structure both by itself and after a learned potential has taken the relaxation's first steps. No distortion of lower symmetry was looked for, except any that an order of spins or orbitals brings, so the crystal may be unstable against one.", "No lower state came from starting with parallel or opposed spins."]}, "run_times": {"relaxation_and_ground_state": ["The learned potential PET-MAD, first guess at the structure, which DFT may not use (9 atoms): 14 s on 4 vCPUs (AMD EPYC).", "r²SCAN single point, 10 runs (9 atoms): from 8 s (245 k-points, light settings) to 17 s (245 k-points, spin-polarised, light settings) on 4 vCPUs, summing to 1.9 min.", "r²SCAN single point, 4 runs (18 atoms, spin-polarised, light settings): from 8 s (121 k-points) to 20 s (128 k-points) on 16 vCPUs (AMD EPYC), summing to 57 s.", "r²SCAN relaxation (9 atoms, 245 k-points, 6 steps): 9 s on 16 vCPUs (AMD EPYC).", "r²SCAN relaxation (9 atoms, 100 k-points, 6 steps): 16 s on 4 vCPUs (AMD EPYC).", "r²SCAN single point with band energies (9 atoms, 320 k-points, bands at 165 k-points): 9 s on 16 vCPUs (AMD EPYC).", "Together these used 30 vCPU-minutes."]}}